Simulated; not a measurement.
{"formula": "NdMgSn", "space_group": "I4/mmm", "property": "optical response and colour of a metal", "method": {"name": "r²SCAN", "program": "our DFT code", "known_error": "In our tests on 21 metals, its reflectance near 633 nm missed the measured one by 4 percentage points in the median, but by 19 to 28 in copper, TiN and AuAl₂, and in an earlier test by 38 in VN."}, "notes": ["The spectrum is that of independent particles, without local fields or spin–orbit coupling. The free electrons' damping isn't calculated, but taken as 0.1 eV. The transitions between bands are smeared by 0.1 eV, and their lifetimes, which would smooth peaks and dips, are left out.", "A reflectance is a flat surface's at normal incidence, and the colour is that of its mirror reflection in daylight. They and ε are means over polarisations. The film is free-standing and has that mean ε, and the sunlight is AM1.5G. The sphere is far smaller than the wavelength, and a value for a range is a mean over photon energy.", "The 4f electrons of Nd are held in the core, so every transition from or to them is missing.", "The lowest plasmon is taken as the first energy at which ε₁ rises through zero with an ε₂ under 2, or under 5 if that zero is sharp. The strongest peak of energy loss can lie far higher. Over 8 eV ε₁ often grazes zero, so the plasmon can be many eV wide, and another zero could have counted. Its energy hasn't been tested against measurement.", "The remaining notes are on the crystal's structure and ground state.", "Nd is calculated as trivalent, with its 4f electrons held in the core, so their moment and levels are left out. Its PAW file is pslibrary's, regenerated with an added f projector that was set by agreement with VASP.", "The ground state's values with spin–orbit coupling are our DFT code's without it, plus the changes that VASP finds in r²SCAN, since our DFT code can't add it with our PAW files that hold 4f electrons in the core."], "caution": "The crystal's structure or ground state is in some doubt; see the notes after the results.", "structure": {"cell": {"a": 4.501, "c": 16.217}, "sites": [["Nd", "4e", 0, 0, 0.1649], ["Mg", "4c", 0, 0.5, 0], ["Sn", "4e", 0, 0, 0.3669]], "relaxed_in": "r²SCAN", "starting_structure": "a calculated one from the Materials Project"}, "values": {"unscreened_plasma_energy_of_free_electrons_eV": 2.93, "least_unscreened_plasma_energy_over_polarisations_eV": 2.06, "polarisation_of_plasmon_and_onset": "across c", "lowest_plasmon_eV": 13.05, "interband_onset_eV": null, "reflectance_percent": {"450 nm": 43, "550 nm": 44, "633 nm": 44, "650 nm": 44}, "permittivity_at_633_nm": {"ε1": 5.6, "ε2": 15}, "interband_ε2": {"0.5 eV": 28, "0.75 eV": 25, "1 eV": 22, "1.25 eV": 19, "1.5 eV": 15, "2 eV": 15, "3 eV": 15, "5 eV": 7.2}, "colour_CIELAB": {"L*": 72, "a*": 1, "b*": 0, "C*": 1}, "sunlight_absorbed_by_an_opaque_piece_percent": 52, "daylight_through_a_10_nm_film_percent": 30, "width_of_hyperbolic_range_eV": 0.0, "absorption_of_a_small_sphere_in_water_um2_per_um3": {"400 to 700 nm": 14, "700 to 1350 nm": 6.9}, "mean_interband_ε2_from_800_to_2500_nm": 22}, "ground_state": {"method": "r²SCAN", "program": "our DFT code", "energy_above_hull_meV_per_atom": 0, "magnetic_order_without_4f_moments": "none"}, "notes_on_the_results": {"notes": ["The free electrons' plasma energy is 2.93 eV (3.3 across c and 2.1 along c). The plasmon is given for light polarised across c, where the crystal conducts best. That polarisation's ε₁ first rises through zero at 1.21 eV, but with an ε₂ of 15 that is too damped to count as a plasmon. The lowest zero that is sharp, or has little loss, is the plasmon at 13.05 eV.", "Up to 8 eV, the mean ε₂ of the transitions between bands has a local peak of 17 at 3.6 eV. For light polarised across c, the ε₂ of the transitions between bands is already over 1 at 0.3 eV, the lowest energy that is looked at, so no onset is given. A clear window, in which it stays under 1 just above the plasmon, is looked for only where the plasmon lies under 5 eV.", "At 633 nm, depending on the polarisation, it reflects 45% across c and 43% along c, a contrast of 2 points.", "The absorption of a small sphere of it in water has no strong, clear peak between 0.5 and 5 eV, but rises to 71 μm² per μm³ by 5 eV. The sphere's plasmon needs ε₁ near −3.5 and a small ε₂.", "From 0.34 eV to 1.21 eV, ε₁ is negative for one polarisation and positive for another, and that is the widest of several such stretches. But to count as hyperbolic it has to be larger in size than ε₂ in both, and no such range is 0.05 eV wide. Within that stretch it comes nearest at 0.54 eV, where ε is −16 + 35i across c and 12 + 26i along c.", "The remaining notes are on the crystal's structure and ground state.", "Learned potentials relaxed some other structures of this formula and put them higher, and DFT didn't calculate them, so one may still be lower."]}, "run_times": {"this_property": ["Our DFT code, r²SCAN single point with independent-particle optics (6 atoms, 400 k-points, 56 empty bands): 5.1 min on 4 vCPUs (AMD EPYC)."]}}